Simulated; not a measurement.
{"formula": "Nb3Rh2Pt", "space_group": "P4/mmm", "property": "plasma frequency and Fermi velocity", "method": {"name": "r²SCAN", "program": "The DFT code and BoltzTraP2 26.3.1", "known_error": "In our tests on 28 metals, its plasma frequencies missed the measured ones by 13% in the median and were mostly too high, most of all in the magnets Fe and FeSn, at 1.7 and 2.6 times the measured."}, "notes": ["BoltzTraP2 interpolated the bands from 207 irreducible k-points. The sums over the Fermi surface are at 300 K, without spin–orbit coupling. The plasma frequency is Drude's, unscreened. All electrons are taken to have one mean free path λ, which isn't calculated. Correlations that make electrons heavier are left out."], "values": {"plasma_frequency_eV": 6.49, "rms_fermi_velocity_1e5_m_per_s": 5.64, "resistivity_times_mean_free_path_1e-16_ohm_m2": 7.06, "lowest_plasma_frequency_eV": 5.67, "highest_plasma_frequency_eV": 6.86, "resistivity_times_mean_free_path_along_best_axis_1e-16_ohm_m2": 6.37, "resistivity_times_mean_free_path_along_worst_axis_1e-16_ohm_m2": 8.99}, "structure": {"cell": {"a": 2.83, "c": 11.84}, "sites": [["Nb", "1a", 0, 0, 0], ["Nb", "2g", 0, 0, 0.3268], ["Rh", "2h", 0.5, 0.5, 0.1643], ["Pt", "1d", 0.5, 0.5, 0.5]], "relaxed_in": "r²SCAN", "starting_structure": "a calculated one from the Alexandria database"}, "ground_state": {"method": "r²SCAN", "program": "dft", "energy_above_hull_meV_per_atom": 20, "magnetic_order": "none"}, "notes_on_the_results": {"notes": ["The plasma frequency is 6.86 eV in the ab plane and 5.67 along c, with a root mean square of 6.49. On their own k-mesh, these sums have 0.80 states per eV and atom at the Fermi level.", "The resistivity times λ is 6.37 × 10⁻¹⁶ Ω m² in the ab plane and 8.99 along c, with a harmonic mean of 7.06."]}, "run_times": {"this_property": ["r²SCAN single point with band energies, 3 runs (6 atoms, 484 k-points): from 13 s (bands at 90 k-points) to 22 s (bands at 320 k-points) on 4 vCPUs (AMD EPYC), summing to 53 s.", "BoltzTraP2, band interpolation and Boltzmann transport, 2 runs (6 atoms, 9 bands): 9 s (90 irreducible k-points) and 14 s (207 irreducible k-points) on 4 vCPUs (AMD EPYC).", "Together these used 5.1 vCPU-minutes."]}}